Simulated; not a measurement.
{"formula": "La4Sn2Sb", "space_group": "I-42d", "property": "Bader charges", "method": {"name": "r²SCAN, with Bader's analysis of the density", "program": "our DFT code", "known_error": "In our tests on over 100 crystals, our DFT code's and VASP's mean charges of an element differed by 0.01 e in the median, and by about 0.3 e at most, in perchlorates, where our DFT code's match a calculation with all the electrons."}, "notes": ["A Bader charge is not an oxidation state: in a salt it's usually smaller, and in an alloy it also counts how the atoms share the space.", "Our own script averages the atoms' charges, and gives any maximum of the density on a bond between two like atoms of a non-metal or metalloid to those atoms.", "Electrons between the atoms, as in an electride, count as an atom's unless the density has a maximum there.", "The values leave out spin–orbit coupling."], "caution": "The crystal's structure or ground state is in some doubt; see the notes after the results.", "structure": {"cell": {"a": 9.813, "c": 9.794}, "sites": [["La", "16e", 0.0708, 0.1807, 0.3061], ["Sn", "8d", 0.3741, 0.25, 0.125], ["Sb", "4a", 0, 0, 0]], "relaxed_in": "r²SCAN", "starting_structure": "a calculated one, made by putting other elements into a structure from the Materials Project or the Crystallography Open Database and relaxing it with the learned potential PET-OMat"}, "values": {"mean_charges_e": {"La": 1.36, "Sn": -1.84, "Sb": -1.74}, "mean_basin_volumes_Å3": {"La": 26.3, "Sn": 43.7, "Sb": 43.2}}, "ground_state": {"method": "r²SCAN", "program": "our DFT code", "energy_above_hull_meV_per_atom": 2, "magnetic_order": "ferromagnetic", "kind_of_order_is_decided_in_this_method": false}, "notes_on_the_results": {"notes": ["The remaining notes are on the crystal's structure and ground state.", "The magnetic order is undecided, since the lowest states are too close to rank with confidence. DFT often gives a metal weak moments that the real one lacks, so this one's may not be real."]}, "run_times": {"this_property": ["Our DFT code, r²SCAN single point with Bader charges (14 atoms, 192 k-points, spin-polarised): 73 s on 16 vCPUs (AMD EPYC)."]}}